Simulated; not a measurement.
{"formula": "Ti2VTe6", "space_group": "C2/m", "property": "electric field gradients and quadrupole couplings", "method": {"name": "r²SCAN+rVV10", "program": "dft", "known_error": "In our tests on 74 crystals, none a known magnet or with a U, 83 quadrupole couplings lay typically 10% from the measured ones, but small ones can be far off, and in four salts with nearly degenerate d orbitals Fe's Mössbauer splittings were mostly 1.6 to 3 times too large."}, "notes": ["The gradients are for atoms at rest. Vzz is the tensor's principal value of largest size. A coupling is the size of eQVzz/h, for the isotope's tabulated quadrupole moment Q (Stone, IAEA, INDC(NDS)-0833, 2021). A site's number counts its element's sites in the structure's order.", "Spin–orbit coupling is left out, which can move the gradients at and beside Te. In our tests it moved some heavy elements' by next to nothing, and Bi's in Bi₂Se₃ by over half.", "The gradients are those of the magnetic state, whose order, uneven filling of the orbitals or slight distortion can give a site a gradient or an asymmetry that the structure's symmetry forbids. Where it makes a site's atoms differ, the largest is given. An NQR line leaves out the hyperfine field of that order, which would split it.", "The remaining notes are on the crystal's structure and ground state.", "r²SCAN+rVV10 can give a metal moments that are too large, or that the real one lacks, and can choose the wrong order."], "caution": "Some of these results are doubtful; see the notes after them.", "values": {"sites": {"Ti": {"Vzz_1e21_V_per_m2": -2.8, "asymmetry": 0.17, "isotope": "49Ti", "quadrupole_coupling_size_MHz": 16.7, "highest_NQR_line_MHz": 3.58}, "V": {"Vzz_1e21_V_per_m2": -3.79, "asymmetry": 0.89, "Vzz_axis": "along c (towards a neighbouring Te)", "isotope": "51V", "quadrupole_coupling_size_MHz": 4.77, "highest_NQR_line_MHz": 0.936}, "Te1": {"Vzz_1e21_V_per_m2": -10.1, "asymmetry": 0.31}, "Te2": {"Vzz_1e21_V_per_m2": -8.54, "asymmetry": 0.03}, "Te3": {"Vzz_1e21_V_per_m2": -10.9, "asymmetry": 0.39}}}, "structure": {"cell": {"a": 14.69, "b": 3.738, "c": 9.301, "beta": 109}, "sites": [["Ti", "4i", 0.3369, 0, 0.6724], ["V", "2a", 0, 0, 0], ["Te", "4i", 0.023, 0, 0.307], ["Te", "4i", 0.3066, 0, 0.36], ["Te", "4i", 0.3594, 0, 0.9759]], "relaxed_in": "r²SCAN+rVV10", "starting_structure": "a calculated one from the Alexandria database"}, "ground_state": {"method": "r²SCAN+rVV10", "program": "dft", "energy_above_hull_meV_per_atom": 28, "magnetic_order": "antiferromagnetic"}, "notes_on_the_results": {"notes": ["By Löwdin's projections, V's d orbitals hold 3.86 electrons, and dxy + dx²−y² − (dxz + dyz)/2 − dz² is −0.25, with z along the axis of Vzz. These counts move charge from anions to cations, so they compare only between sites with like neighbours, and to about 0.03 electron. A positive imbalance makes Vzz more positive, but uneven p orbitals, which aren't counted, often outweigh it.", "At Ti, Te1, Te2 and Te3, a coarser mesh of k-points may change the gradient by up to a quarter, or by 0.04 × 10²¹ V/m² where it is small.", "Where the asymmetry is near 1, Vzz's sign and axis say little."]}, "run_times": {"this_property": ["r²SCAN+rVV10 single point with electric field gradients, 2 runs (18 atoms, spin-polarised): 92 s (225 k-points) and 2.2 min (432 k-points) on 16 vCPUs (AMD EPYC).", "r²SCAN+rVV10 single point (18 atoms, 216 k-points, spin-polarised): 81 s on 16 vCPUs (AMD EPYC).", "Together these used 81 vCPU-minutes."]}}